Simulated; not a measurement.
{"formula": "MgZrPt", "space_group": "Pnma", "property": "electric field gradients and quadrupole couplings", "method": {"name": "r²SCAN", "program": "dft", "known_error": "These runs use's own PAW data, which differ from the ground state's."}, "notes": ["The gradients are for atoms at rest. Vzz is the tensor's principal value of largest size. A coupling is the size of eQVzz/h, for the isotope's tabulated quadrupole moment Q (Stone, IAEA, INDC(NDS)-0833, 2021).", "Spin–orbit coupling is left out, which can move the gradients at and beside Pt. In our tests it moved some heavy elements' by next to nothing, and Bi's in Bi₂Se₃ by over half.", "We haven't compared a gradient at Pt with measurement, so the known error doesn't cover it."], "caution": "Some of these results are doubtful; see the notes after them.", "structure": {"cell": {"a": 6.009, "b": 4.665, "c": 8.216}, "sites": [["Mg", "4c", 0.0153, 0.25, 0.215], ["Zr", "4c", 0.1875, 0.25, 0.5825], ["Pt", "4c", 0.2426, 0.25, 0.9153]], "relaxed_in": "r²SCAN", "starting_structure": "a guess, made by putting other elements into another crystal's structure, and relaxing or resizing it with learned potentials"}, "values": {"sites": {"Mg": {"Vzz_1e21_V_per_m2": -0.31, "asymmetry": 0.69, "isotope": "25Mg", "quadrupole_coupling_size_MHz": 1.49, "highest_NQR_line_MHz": 0.416}, "Zr": {"Vzz_1e21_V_per_m2": 2.3, "asymmetry": 0.28, "isotope": "91Zr", "quadrupole_coupling_size_MHz": 9.8, "highest_NQR_line_MHz": 2.9}, "Pt": {"Vzz_1e21_V_per_m2": 11.3, "asymmetry": 0.79, "Vzz_axis": "towards a neighbouring Zr"}}}, "ground_state": {"method": "r²SCAN", "program": "dft", "energy_above_hull_meV_per_atom": 0, "magnetic_order": "none"}, "notes_on_the_results": {"notes": ["By Löwdin's projections in the DFT code, Pt's d orbitals hold 9.00 electrons, and dxy + dx²−y² − (dxz + dyz)/2 − dz² is 0.00, with z along the axis of Vzz. These counts move charge from anions to cations, so they compare only between sites with like neighbours, and to about 0.03 electron. A positive imbalance makes Vzz more positive, but uneven p orbitals, which aren't counted, often outweigh it.", "The gradient at Pt is what is left of large parts that cancel.", "At Mg and Zr, a coarser mesh of k-points may change the gradient by up to a quarter, or by 0.04 × 10²¹ V/m² where it is small.", "The remaining notes are on the crystal's structure and ground state.", "Learned potentials relaxed some other structures of this formula and put them higher, and DFT didn't calculate them, so one may still be lower."]}, "run_times": {"this_property": ["r²SCAN single point with electric field gradients (12 atoms, 800 k-points): 91 s on 4 vCPUs (Intel Xeon).", "r²SCAN single point with electric field gradients on a coarser k-mesh as a check (12 atoms, 378 k-points): 26 s on 4 vCPUs (Intel Xeon).", "r²SCAN single point (12 atoms, 378 k-points): 48 s on 4 vCPUs (Intel Xeon).", "Together these used 11 vCPU-minutes."]}}